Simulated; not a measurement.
{"formula": "Ba3In4O9", "space_group": "R32", "property": "band gap under pressure", "method": {"name": "r²SCAN, from cells of slightly less and more volume with the shape and atoms relaxed, at 0 K", "program": "dft", "known_error": "In our tests of r²SCAN on nine mostly stiff crystals without moments, the gap's dE/d ln V was on average 1.0 eV from the measured one and its dE/dP 7 meV per GPa, though a soft crystal's error per GPa can be many times that."}, "notes": ["The remaining notes are on the crystal's structure and ground state.", "The gap of an oxide of Zn, Cd, In or tetravalent Sn in r²SCAN is often half the real one."], "values": {"gap_slope_with_pressure_meV_per_GPa": 48.0, "gap_slope_with_log_volume_eV": -5.79, "least_direct_gap_slope_with_log_volume_eV": -5.72, "hydrostatic_bulk_modulus_GPa": 121}, "structure": {"cell": {"a": 5.91, "c": 24.476}, "sites": [["Ba", "3a", 0, 0, 0], ["Ba", "6c", 0, 0, 0.4196], ["In", "6c", 0, 0, 0.1593], ["In", "6c", 0, 0, 0.2822], ["O", "9d", 0.4595, 0, 0], ["O", "18f", 0.0129, 0.5396, 0.4434]], "relaxed_in": "r²SCAN", "starting_structure": "a calculated one, made by putting other elements into a structure from the Materials Project or the Crystallography Open Database and relaxing it with the learned potential PET-OMat"}, "ground_state": {"method": "r²SCAN", "program": "dft", "energy_above_hull_meV_per_atom": 18, "band_gap_eV": 2.26, "magnetic_order": "none"}, "notes_on_the_results": {"notes": ["With 2% less and more volume (steps of 0.02 in ln V), and the shape and atoms relaxed, the pressure changes by +2.52 and −2.30 GPa, which is a bulk modulus of 121 GPa. Each 1% of volume changes a by 0.34% and c by 0.33%.", "The r²SCAN gap changes by +115 meV when squeezed and by −117 meV when stretched, so dE/d ln V is −5.79 eV and dE/dP is 48.0 meV per GPa.", "The least direct gap changes by +113 meV when squeezed and by −116 meV when stretched, so its dE/d ln V is −5.72 eV and its dE/dP is 47.4 meV per GPa."]}, "run_times": {"this_property": ["r²SCAN relaxation in a fixed cell, 5 runs (16 atoms, 196 k-points): from 12 s (3 steps) to 22 s (5 steps) on 16 vCPUs (AMD EPYC), summing to 77 s.", "r²SCAN single point with band energies, 3 runs (16 atoms, 49 k-points, bands at 27 k-points): 11 s each on 4 vCPUs (AMD EPYC), summing to 33 s.", "Together these used 23 vCPU-minutes."]}}